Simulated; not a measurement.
{"formula": "Ba2HfTcO6", "space_group": "Fm-3m", "property": "band gap", "method": {"name": "HSE06, without phonons or spin–orbit coupling", "program": "dft", "known_error": "In our one test on a magnet of a 4d or 5d metal HSE06's gap was about 2 eV wider than the measured one, and in 44 magnetic insulators of 3d metals it missed by 0.7 eV on average."}, "notes": ["Whether the gap is direct is judged in the zone of the magnetic cell, which is twice as large as the crystal's primitive cell and folds its bands.", "The remaining notes are on the crystal's structure and ground state.", "r²SCAN can choose the wrong magnetic order, or give one to a crystal that really has none."], "structure": {"cell": {"a": 8.212}, "sites": [["Ba", "8c", 0.25, 0.25, 0.25], ["Hf", "4a", 0, 0, 0], ["Tc", "4b", 0.5, 0.5, 0.5], ["O", "24e", 0.2534, 0, 0]], "relaxed_in": "r²SCAN", "starting_structure": "a calculated one from the Alexandria database"}, "values": {"band_gap_eV": 2.29, "gap_type": "indirect", "least_direct_gap_eV": 2.62, "band_gap_with_spin_orbit_eV": null}, "ground_state": {"method": "r²SCAN", "program": "dft", "energy_above_hull_meV_per_atom": 0, "band_gap_eV": 1.05, "band_gap_with_spin_orbit_eV": 1.05, "magnetic_order": "antiferromagnetic"}, "notes_on_the_results": {"notes": ["HSE06 with spin–orbit coupling isn't set up here for magnets. The change that the coupling makes in r²SCAN would leave a gap of 2.29 eV, but what it does to this partly filled shell there needn't hold in HSE06."]}, "run_times": {"this_property": ["HSE06 single point with band energies (20 atoms, 32 k-points, bands at 1 k-point, spin-polarised): 37 s on 16 vCPUs (Intel Xeon)."]}}